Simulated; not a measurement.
{"formula": "KTlWF6", "space_group": "P-31c", "property": "Bader charges", "method": {"name": "r²SCAN+U (U = 3 eV on W), with Bader's analysis of the density", "program": "our DFT code", "known_error": "In our tests on over 100 crystals, our DFT code's and VASP's mean charges of an element differed by 0.01 e in the median, and by about 0.3 e at most, in perchlorates, where our DFT code's match a calculation with all the electrons."}, "notes": ["A Bader charge is not an oxidation state: in a salt it's usually smaller, and in an alloy it also counts how the atoms share the space.", "Our own script averages the atoms' charges, and gives any maximum of the density on a bond between two like atoms of a non-metal or metalloid to those atoms.", "The values leave out spin–orbit coupling.", "The remaining notes are on the crystal's structure and ground state.", "The gap in r²SCAN+U may be too narrow, but a U on Mo or W can also open a gap in a crystal that is really a metal.", "The magnetic orders were compared without spin–orbit coupling, which is strong on W, and can change which is lowest.", "r²SCAN+U can choose the wrong magnetic order, or give one to a crystal that really has none."], "caution": "The crystal's structure or ground state is in some doubt; see the notes after the results.", "values": {"mean_charges_e": {"K": 0.91, "Tl": 0.92, "W": 2.73, "F": -0.76}, "mean_basin_volumes_Å3": {"K": 20.6, "Tl": 33.2, "W": 11.3, "F": 17.6}}, "structure": {"cell": {"a": 6.399, "c": 9.923}, "sites": [["K", "2c", "1/3", "2/3", 0.25], ["Tl", "2b", 0, 0, 0], ["W", "2d", "2/3", "1/3", 0.25], ["F", "12i", 0.0776, 0.4141, 0.6358]], "relaxed_in": "r²SCAN+U (U = 3 eV on W)", "starting_structure": "a calculated one from the Alexandria database"}, "ground_state": {"method": "r²SCAN+U", "program": "our DFT code", "energy_above_hull_meV_per_atom": 34, "magnetic_order": "ferromagnetic", "kind_of_order_is_decided_in_this_method": false}, "notes_on_the_results": {"notes": ["The basins leave out 3% of the cell, where the density is under 0.001 electrons per bohr³.", "The remaining notes are on the crystal's structure and ground state.", "The lowest calculated mixture of competing phases rests on the fitted energy of W, with which that metal's compounds are usually off by 0.1 eV for each of its atoms, and seldom by over 0.3. Alloys and other metal-rich compounds of W are left out in r²SCAN+U, and one of them might lower the mixture.", "The magnetic order is undecided, since the lowest states are too close to rank with confidence.", "The gap depends on the order: in r²SCAN+U and on the same k-points, another state, with opposed spins and no net moment, has a gap that is 0.14 eV wider."]}, "run_times": {"this_property": ["Our DFT code, r²SCAN+U single point with Bader charges (18 atoms, 144 k-points, spin-polarised): 26 s on 16 vCPUs (Intel Xeon)."]}}